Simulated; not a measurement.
{"formula": "MnPO4·H2O", "space_group": "C2/c", "property": "relaxed structure and formation energy", "method": {"name": "r²SCAN+U (U = 1.7 eV on Mn)", "program": "dft", "known_error": "On oxides and halides with a U in our tests, it missed measured formation enthalpies by 0.03 eV per atom and volumes by 1% on average. Its competing phases and elements may have used any of our builds. Put on one zero, their energies agreed within 0.13 meV per atom in nine of ten, but about one magnetic run in fifty ended in another state."}, "notes": ["The hull is built from a list of measured and predicted phases of these elements, in the same method. Most of those were relaxed by a learned potential and then loosely by DFT, which in a few left the potential's cell as it was.", "The energies of the metals with a U, and of O₂, F₂ and Cl₂, each have a shift that is fitted to measured formation enthalpies.", "The formation energy leaves out zero-point energy, which matters with so much hydrogen.", "A label such as O1 counts that element's sites, in the structure's order.", "The formation energy is relative to Mn's fitted energy, H₂ molecules, black P (measured enthalpies usually start from red P or else from white P, which lies higher) and O₂'s fitted energy.", "Our list of phases has no other structure of this formula, so none was compared.", "Its gap is called direct or indirect in the zone of the magnetic cell, which is twice as large as the crystal's primitive cell and folds its bands.", "In our tests on oxides, the gap in r²SCAN with a U missed measured ones by 0.5 eV on average, and was about as often too wide as too narrow.", "r²SCAN+U can choose the wrong magnetic order, or give one to a crystal that really has none."], "caution": "Some of these results are doubtful; see the notes after them.", "structure": {"cell": {"a": 6.864, "b": 7.574, "c": 7.396, "beta": 112.02}, "sites": [["Mn", "4c", 0.25, 0.25, 0], ["H", "8f", 0.088, 0.0238, 0.7033], ["P", "4e", 0, 0.4226, 0.25], ["O", "4e", 0, 0.8999, 0.25], ["O", "8f", 0.0368, 0.306, 0.0969], ["O", "8f", 0.1971, 0.461, 0.8452]], "relaxed_in": "r²SCAN+U (U = 1.7 eV on Mn)", "before_relaxation": {"source": "a measured one from the Crystallography Open Database", "space_group": "C2/c", "cell": {"a": 6.912, "b": 7.47, "c": 7.357, "beta": 112.3}, "sites": [["Mn", "4c", 0.25, 0.25, 0], ["H", "8f", 0.075, 0.014, 0.697], ["P", "4e", 0, 0.4176, 0.25], ["O", "4e", 0, 0.9005, 0.25], ["O", "8f", 0.0412, 0.2986, 0.0995], ["O", "8f", 0.1928, 0.4641, 0.8473]]}}, "values": {"formation_energy_eV_per_atom": -1.96, "energy_above_hull_meV_per_atom": 0, "band_gap_eV": 2.18, "gap_is_direct": true, "least_direct_gap_eV": 2.18, "density_g_per_cm3": 3.13, "volume_Å3_per_atom": 9.9, "magnetic_order": "antiferromagnetic", "kind_of_order_is_decided_in_this_method": true, "net_moment_μB_per_formula_unit": 0.0, "dimensions_of_bonding": 3, "is_polar": false, "nearest_neighbours_Å": {"H–O": 0.99, "P–O": 1.53, "Mn–O": 1.9}, "neighbours": {"Mn": "6 O (2 at 1.90, 2 at 1.92 and 2 at 2.30 Å) [MnO₆ octahedron, uneven bonds]", "H": "1 O at 0.99 Å, facing 1 O at 1.71 Å (O–H···O 158°)", "P": "4 O (2 at 1.53 and 2 at 1.55 Å)", "O1": "2 H at 0.99 Å (108° apart) and 2 Mn at 2.30 Å (Mn–O–Mn 121°)", "O2": "1 P at 1.53 Å and 1 Mn at 1.90 Å (P–O–Mn 140°)", "O3": "1 P at 1.55 Å and 1 Mn at 1.92 Å (P–O–Mn 133°)"}, "shortest_distances_of_other_pairs_Å": {"Mn–Mn": 3.99}, "lowest_mixture_of_other_formulas": [{"formula": "MnPO4", "space_group": "P2_1/c", "share_of_atoms": 0.667, "formation_energy_eV_per_atom": -2.34, "structure_is_by_analogy": true}, {"formula": "H2O", "space_group": "Cmc2_1", "share_of_atoms": 0.333, "formation_energy_eV_per_atom": -1.094, "structure_is_from": "the Materials Project"}], "energy_above_that_mixture_meV_per_atom": -35}, "measured": ["Measured at an unlisted temperature: a = 6.912 Å, b = 7.470 Å, c = 7.357 Å and β = 112.30° (Lightfoot et al., Inorganic Chemistry, 1987; COD 9012515). The relaxed volume is 1.4% larger. In the measured cell, the relaxed fractional coordinates put every atom within 0.12 Å of its measured place.", "Measured: volume 9.76 Å³/atom (diffraction)."], "notes_on_the_results": {"notes": ["DFT reaches this structure both by itself and after a learned potential has taken the relaxation's first steps. No distortion of lower symmetry was looked for, except any that an order of spins or orbitals brings, so the crystal may be unstable against one.", "Through its 6 O, Mn shares corners with 2 Mn (Mn–O–Mn 121°) and 4 P. Through its 4 O, P shares corners with 4 Mn.", "The relaxed crystal is itself among the listed phases, and the Materials Project or the COD lists a sample in its space group.", "Occupations of the d shells' natural orbitals, out of 1 for each spin, with U = 1.7 eV on Mn: Mn, majority 1.00 × 2, 0.99, 0.98, 0.41 and minority 0.24, 0.13, 0.09, 0.06, 0.05.", "The electrons with a U may settle in several states, and this is the lowest that a search found in this cell."]}, "run_times": {"relaxation_and_ground_state": ["r²SCAN+U single point, 8 runs (spin-polarised): from 10 s (18 atoms, 48 k-points) to 19 s (36 atoms, 16 k-points, light settings) on 4 vCPUs (AMD EPYC), summing to 2.0 min.", "r²SCAN+U single point, 10 runs (spin-polarised): from 5 s (36 atoms, 24 k-points, light settings) to 19 s (36 atoms, 120 k-points) on 16 vCPUs (AMD EPYC), summing to 2.0 min.", "r²SCAN+U search for the lowest filling of the orbitals, 3 runs (spin-polarised, light settings): from 13 s to 21 s (both of those: 18 atoms, 18 k-points) on 4 vCPUs (AMD EPYC), summing to 50 s.", "r²SCAN+U relaxation, 2 runs (18 atoms, spin-polarised, 7 steps): 10 s (32 k-points) and 12 s (48 k-points) on 16 vCPUs (AMD EPYC).", "r²SCAN+U single point with band energies, 2 runs (36 atoms, 120 k-points, spin-polarised): 22 s (bands at 24 k-points) and 30 s (bands at 77 k-points) on 16 vCPUs (AMD EPYC).", "Together these used 63 vCPU-minutes."]}}